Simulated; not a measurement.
{"formula": "CaMnCmTiO6", "space_group": "Pc", "property": "electric field gradients and quadrupole couplings", "method": {"name": "r²SCAN+U (U = 1.7 eV on Mn and 1.4 eV on Ti)", "program": "dft", "known_error": "In our tests on 74 crystals, none a known magnet or with a U, 83 quadrupole couplings lay typically 10% from the measured ones, but small ones can be far off, and in four salts with nearly degenerate d orbitals Fe's Mössbauer splittings were mostly 1.6 to 3 times too large."}, "notes": ["The gradients are for atoms at rest. Vzz is the tensor's principal value of largest size. A coupling is the size of eQVzz/h, for the isotope's tabulated quadrupole moment Q (Stone, IAEA, INDC(NDS)-0833, 2021). A site's number counts its element's sites in the structure's order.", "Spin–orbit coupling is left out, which can move the gradients at and beside Cm. In our tests it moved some heavy elements' by next to nothing, and Bi's in Bi₂Se₃ by over half.", "The gradients are those of the magnetic state, whose order, uneven filling of the orbitals or slight distortion can give a site a gradient or an asymmetry that the structure's symmetry forbids. Where it makes a site's atoms differ, the largest is given. An NQR line leaves out the hyperfine field of that order, which would split it.", "The remaining notes are on the crystal's structure and ground state.", "Nearly all the compounds of Cm from which the hull is built are copies of like elements' compounds, so a missing competing phase is likelier than usual.", "In our tests on oxides, the gap in r²SCAN with a U missed measured ones by 0.5 eV on average, and was about as often too wide as too narrow.", "r²SCAN+U can choose the wrong magnetic order, or give one to a crystal that really has none."], "caution": "Some of these results are doubtful; see the notes after them.", "structure": {"cell": {"a": 5.443, "b": 5.638, "c": 9.244, "beta": 125.62}, "sites": [["Ca", "2a", 0, 0.1991, 0], ["Mn", "2a", 0.2626, 0.2451, 0.7508], ["Cm", "2a", 0.5229, 0.3086, 0.5005], ["Ti", "2a", 0.7608, 0.2429, 0.2494], ["O", "2a", 0.1037, 0.2229, 0.5059], ["O", "2a", 0.4198, 0.2719, 0.9949], ["O", "2a", 0.517, 0.0584, 0.2968], ["O", "2a", 0.6039, 0.4629, 0.7956], ["O", "2a", 0.9101, 0.0425, 0.7056], ["O", "2a", 0.9985, 0.4445, 0.2053]], "relaxed_in": "r²SCAN+U (U = 1.7 eV on Mn and 1.4 eV on Ti)", "starting_structure": "a guess, made by putting other elements into another crystal's structure, with its cell estimated from like compounds, by learned potentials and a fit to DFT's volumes"}, "values": {"sites": {"Ca": {"Vzz_1e21_V_per_m2": -2.37, "asymmetry": 0.51, "isotope": "43Ca", "quadrupole_coupling_size_MHz": 2.34, "highest_NQR_line_MHz": 0.488}, "Mn": {"Vzz_1e21_V_per_m2": 5.5, "asymmetry": 0.59, "Vzz_axis": "towards a neighbouring O", "isotope": "55Mn", "quadrupole_coupling_size_MHz": 43.9, "highest_NQR_line_MHz": 12.4}, "Cm": {"Vzz_1e21_V_per_m2": null}, "Ti": {"Vzz_1e21_V_per_m2": -3.99, "asymmetry": 0.38, "isotope": "49Ti", "quadrupole_coupling_size_MHz": 23.8, "highest_NQR_line_MHz": 5.04}, "O1": {"Vzz_1e21_V_per_m2": 5.41, "asymmetry": 0.28, "isotope": "17O", "quadrupole_coupling_size_MHz": 3.35, "highest_NQR_line_MHz": 0.991}, "O2": {"Vzz_1e21_V_per_m2": 5.46, "asymmetry": 0.25, "isotope": "17O", "quadrupole_coupling_size_MHz": 3.38, "highest_NQR_line_MHz": 1.0}, "O3": {"Vzz_1e21_V_per_m2": 2.46, "asymmetry": 0.47, "isotope": "17O", "quadrupole_coupling_size_MHz": 1.52, "highest_NQR_line_MHz": 0.439}, "O4": {"Vzz_1e21_V_per_m2": 3.82, "asymmetry": 0.84, "isotope": "17O", "quadrupole_coupling_size_MHz": 2.36, "highest_NQR_line_MHz": 0.641}, "O5": {"Vzz_1e21_V_per_m2": 3.54, "asymmetry": 0.14, "isotope": "17O", "quadrupole_coupling_size_MHz": 2.19, "highest_NQR_line_MHz": 0.656}, "O6": {"Vzz_1e21_V_per_m2": -2.96, "asymmetry": 0.19, "isotope": "17O", "quadrupole_coupling_size_MHz": 1.83, "highest_NQR_line_MHz": 0.546}}}, "ground_state": {"method": "r²SCAN+U", "program": "dft", "energy_above_hull_meV_per_atom": 26, "magnetic_order": "ferrimagnetic"}, "notes_on_the_results": {"notes": ["In 10²¹ V/m², Vzz comes out as −27.1 (asymmetry 0.59) at Cm. That isn't given as a value, since the f shell may be partly filled, and this calculation can't be relied on for which of its orbitals are filled.", "By Löwdin's projections, Mn's d orbitals hold 5.03 electrons, and dxy + dx²−y² − (dxz + dyz)/2 − dz² is +0.42, with z along the axis of Vzz. These counts move charge from anions to cations, so they compare only between sites with like neighbours, and to about 0.03 electron. A positive imbalance makes Vzz more positive, but uneven p orbitals, which aren't counted, often outweigh it.", "Where the asymmetry is near 1, Vzz's sign and axis say little.", "The remaining notes are on the crystal's structure and ground state.", "In rougher runs, whose k-points may differ, another magnetic order lies only 3.4 meV per Mn or Cm atom above the one that is given, and has a gap in r²SCAN+U that is about 0.8 eV wider.", "The electrons with a U may settle in several states, and this is the lowest that a search found in this cell."]}, "run_times": {"this_property": ["r²SCAN+U single point with electric field gradients (20 atoms, 192 k-points, spin-polarised): 89 s on 16 vCPUs (Intel Xeon).", "r²SCAN+U single point (20 atoms, 192 k-points, spin-polarised): 1.8 min on 16 vCPUs (Intel Xeon).", "Together these used 52 vCPU-minutes."]}}